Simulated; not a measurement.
{"material": "amorphous SiO₂/largely crystalline HfO₂ with an oxide layer of 75% Tb and 25% Pr", "family": "dipole layers between amorphous silica and largely crystalline hafnia", "design": {"dopant": "Pr", "codopant": "Tb", "share": 75}, "added_cations_1e14_per_cm2": {"Pr": 1.81, "Tb": 5.44}, "method": "Learned potentials made this structure. NEP89 quenched the two films, and PET-MAD relaxed them, and then, with every mass set to 25 u, melted the middle of the stack at 5000 K, held it at 3200 K for 4.5 ps, cooled it to 1400 K in 9 ps and then to 100 K, and relaxed it. r²SCAN in our DFT code at 500 eV (PAW, Γ point, dipole correction) then relaxed it for up to 12 steps, towards 0.12 eV/Å. Atoms tagged 0 stayed where the potentials put them, and those tagged 2 moved as one body. The undoped stacks' and crystalline oxides' values were calculated beforehand in our DFT code, with the same PAW files. A threshold shift is the vacuum step of a blank, which is the same stack with a layer of HfO₂, less this stack's. The learned potential is poor for open 4f shells, so it melted La in place of Pr, and only the DFT relaxation tells the two apart. There Pr is trivalent, with its 4f electrons held in the core, so their levels are left out of the gap. The learned potential is poor for open 4f shells, so it melted Y in place of Tb, and only the DFT relaxation tells the two apart. There Tb is trivalent, with its 4f electrons held in the core, so their levels are left out of the gap.", "check_against_measurements": "This method missed its check: for six elements, differences between mean shifts were 0.32 V off, where 0.25 was allowed and predicting no change gives 0.44. That supports a large change's direction, and not its size. The other quantities are unchecked. No measured shift was compared for Pr. No measured shift was compared for Tb.", "limits": "There is no silicon channel, gate metal or fixed charge, and the layer was put at the interface by hand. The potentials have no explicit long-range electrostatics. PET-MAD's energies favour large dipoles more than r²SCAN's do, so it probably exaggerates differences between layers. The slab's free faces can set its gap. The melt's height is fixed by an assumed volume for each oxide, which the added thickness mostly repeats.", "note": "This is one small glass. Its step scatters from glass to glass by 0.6 to 1.2 V, depending on the layer, so only the mean of many is a prediction. A state's shares are as our DFT code divides it among the atoms, and another division would give other shares.", "caution": "Some of these results are doubtful; see the notes after them.", "zero_of_the_shifts": "The blank only adds HfO₂ to HfO₂, which should shift nothing, yet its vacuum step lies 0.26 ± 0.05 V from that of the stack with no layer, for an unknown cause. So the zero of these shifts is unsure by about that much, and those from the blank were mostly more negative than the measured ones.", "threshold_shift_of_all_cells_V": {"mean": -0.464, "standard_error": 0.074, "cells": 128, "mean_from_the_stack_with_no_layer": -0.199}, "r2SCAN": {"vacuum_step_hafnia_less_silica_eV": -0.34, "slab_gap_eV": 4.078, "highest_filled_state_shares": {"O": 0.95, "Si": 0.0, "Hf": 0.05, "Pr": 0.0, "Tb": 0.0}, "lowest_empty_state_shares": {"O": 0.45, "Si": 0.0, "Hf": 0.55, "Pr": 0.0, "Tb": 0.0}, "threshold_shift_V": -1.335, "largest_force_left_eV_per_angstrom": 0.344, "dopants": {"Pr": {"effective_coordination_number": 4.46, "oxygen_bond_angstrom": 2.351, "share_of_its_oxygens_on_Si": 0.56, "share_of_its_oxygens_on_Hf": 0.44}, "Tb": {"effective_coordination_number": 6.25, "oxygen_bond_angstrom": 2.324, "share_of_its_oxygens_on_Si": 0.42, "share_of_its_oxygens_on_Hf": 0.74}}, "Si_O_Si_bridges": 41, "oxygens_on_one_Si": 14, "O_O_bonds": 0}, "structure_from_the_learned_potentials": {"cell_angstrom": [10.5, 10.5, 29.0], "elements": "O O O Si O O O Si Si Si O O O O Si O O O O O O O O O O Si Si O O O Si Si O Si O O Si O O O Si Si Si O Si O O Si O O O O O O O O Si O Si O O Si Si O Si O Si Si O Si O O O Hf O O Hf O O Hf O O O Hf O O Hf Hf Hf O O Hf Hf O O O Hf Hf O O O O O O O Hf O Hf Hf Hf O O O O O O O Hf O O Hf O O Hf O Hf O O O Hf Hf O Hf O O O O O O O O Hf Hf O Pr O O O Tb O O Pr O O O Tb O Tb Tb Tb O Tb O O", "tags": "10011101101011011000001010011010111000100000101001110010001011000011011122122111111212222111221121222212211112121222111122112111111121211222212111111111111111111111", "positions_angstrom": [[8.67, 10.261, 11.922], [8.244, 7.063, 5.14], [1.873, 1.411, 6.959], [3.38, 2.014, 14.016], [0.472, 3.813, 15.117], [2.222, 6.203, 10.17], [1.326, 9.439, 7.228], [6.231, 5.185, 10.521], [9.945, 2.72, 9.613], [7.905, 9.722, 8.435], [7.524, 1.943, 12.902], [9.821, 8.393, 6.418], [8.461, 7.862, 10.7], [3.317, 9.172, 12.142], [4.308, 3.884, 6.348], [1.332, 0.361, 11.548], [5.81, 3.615, 10.084], [9.495, 9.501, 8.765], [7.973, 9.884, 5.224], [5.726, 4.216, 5.625], [7.394, 2.097, 5.492], [3.8, 10.243, 7.453], [10.11, 1.848, 12.777], [7.485, 3.846, 7.541], [7.348, 5.676, 9.429], [7.238, 3.66, 5.928], [0.405, 1.994, 6.708], [0.745, 2.738, 10.6], [6.706, 5.442, 12.047], [1.698, 5.361, 7.695], [0.912, 5.325, 14.818], [2.68, 9.256, 8.076], [3.273, 3.861, 10.338], [2.013, 9.44, 11.227], [8.789, 1.956, 10.473], [7.784, 0.582, 7.554], [1.443, 4.853, 6.164], [3.001, 4.612, 5.654], [4.889, 1.79, 13.246], [8.394, 4.509, 5.15], [8.338, 4.94, 8.399], [3.43, 1.327, 7.349], [1.965, 6.646, 8.634], [0.536, 7.417, 8.691], [7.694, 9.157, 11.18], [4.382, 4.26, 7.952], [9.473, 4.281, 9.406], [0.031, 8.687, 7.821], [7.431, 8.528, 7.397], [2.38, 9.539, 9.642], [10.405, 6.364, 15.641], [6.536, 8.812, 12.265], [0.649, 3.451, 6.072], [0.347, 5.81, 5.361], [7.086, 9.859, 9.811], [4.195, 2.248, 6.261], [9.213, 5.822, 5.676], [9.158, 5.789, 7.303], [6.358, 1.758, 14.056], [9.852, 1.128, 5.828], [3.452, 5.425, 12.456], [1.061, 1.874, 11.972], [8.248, 0.815, 6.001], [3.086, 7.684, 8.015], [8.273, 8.459, 5.981], [10.147, 2.132, 8.104], [3.457, 5.372, 10.876], [4.385, 3.34, 9.297], [3.798, 1.894, 8.821], [8.734, 1.363, 12.0], [1.075, 8.209, 11.692], [4.834, 6.004, 10.271], [9.008, 1.064, 21.584], [5.085, 9.901, 22.285], [1.538, 8.736, 14.909], [3.811, 2.758, 23.483], [5.284, 6.222, 21.972], [4.613, 6.826, 19.337], [8.033, 6.594, 18.356], [1.554, 0.932, 19.0], [9.097, 1.992, 18.145], [7.531, 9.375, 18.229], [4.468, 9.265, 15.77], [2.704, 7.784, 23.229], [1.457, 5.835, 17.915], [0.916, 4.434, 21.79], [5.178, 2.688, 21.942], [7.638, 1.022, 23.121], [0.247, 6.43, 21.772], [4.9, 7.244, 13.849], [5.725, 0.651, 17.571], [6.523, 7.79, 19.143], [2.464, 4.437, 23.092], [3.265, 9.739, 23.678], [8.746, 3.71, 21.181], [6.958, 6.95, 20.928], [10.346, 2.632, 22.049], [4.7, 0.579, 19.281], [5.884, 8.17, 22.774], [6.733, 6.009, 23.47], [3.67, 4.341, 21.447], [6.199, 4.407, 21.566], [0.909, 0.293, 17.197], [8.598, 9.542, 23.083], [1.01, 8.379, 22.32], [10.039, 6.324, 17.673], [8.933, 4.606, 17.051], [1.813, 4.598, 19.58], [8.584, 3.716, 19.03], [7.859, 7.643, 22.644], [6.393, 0.27, 14.67], [9.007, 2.691, 23.602], [3.239, 1.24, 17.93], [1.333, 2.767, 23.655], [1.435, 6.193, 23.534], [0.988, 0.775, 22.114], [5.383, 9.33, 20.124], [6.368, 9.511, 16.412], [1.766, 6.587, 20.349], [10.14, 5.061, 19.406], [10.096, 9.872, 21.521], [3.738, 7.811, 21.571], [2.758, 10.036, 19.798], [6.97, 5.611, 16.844], [6.022, 0.078, 23.86], [7.057, 7.096, 13.505], [5.073, 2.399, 19.758], [10.445, 10.219, 19.593], [9.365, 7.926, 21.143], [3.054, 8.043, 19.673], [9.339, 10.214, 17.81], [9.01, 7.333, 13.264], [7.77, 4.335, 22.968], [1.072, 2.66, 19.903], [6.301, 0.96, 21.556], [6.766, 4.049, 18.225], [3.319, 4.251, 18.376], [6.532, 2.774, 23.451], [9.163, 6.067, 22.98], [3.688, 0.962, 21.607], [3.889, 6.05, 23.491], [2.523, 9.812, 16.216], [2.564, 1.158, 23.253], [2.498, 5.798, 15.147], [9.193, 2.588, 15.693], [2.277, 2.437, 12.865], [3.714, 3.154, 15.075], [2.799, 8.346, 17.677], [2.52, 7.293, 13.365], [7.045, 5.586, 14.825], [9.949, 8.344, 17.292], [10.032, 6.486, 11.374], [3.014, 0.58, 14.626], [5.084, 4.989, 16.407], [7.444, 8.344, 15.11], [4.859, 9.559, 13.566], [6.616, 2.875, 15.167], [3.475, 6.22, 17.139], [4.861, 2.996, 17.439], [4.886, 4.885, 14.214], [0.812, 5.809, 13.256], [9.735, 8.494, 15.004], [8.959, 0.109, 15.913], [5.922, 7.48, 17.187]]}, "structure_after_r2SCAN": {"cell_angstrom": [10.5, 10.5, 29.0], "elements": "O O O Si O O O Si Si Si O O O O Si O O O O O O O O O O Si Si O O O Si Si O Si O O Si O O O Si Si Si O Si O O Si O O O O O O O O Si O Si O O Si Si O Si O Si Si O Si O O O Hf O O Hf O O Hf O O O Hf O O Hf Hf Hf O O Hf Hf O O O Hf Hf O O O O O O O Hf O Hf Hf Hf O O O O O O O Hf O O Hf O O Hf O Hf O O O Hf Hf O Hf O O O O O O O O Hf Hf O Pr O O O Tb O O Pr O O O Tb O Tb Tb Tb O Tb O O", "tags": "10011101101011011000001010011010111000100000101001110010001011000011011122122111111212222111221121222212211112121222111122112111111121211222212111111111111111111111", "positions_angstrom": [[8.612, 10.253, 11.876], [8.244, 7.063, 5.14], [1.873, 1.411, 6.959], [3.304, 2.157, 13.915], [0.313, 3.888, 15.061], [2.187, 6.216, 10.174], [1.326, 9.439, 7.228], [6.192, 5.176, 10.507], [9.932, 2.736, 9.587], [7.905, 9.722, 8.435], [7.369, 1.981, 12.606], [9.821, 8.393, 6.418], [8.345, 7.861, 10.596], [3.243, 9.131, 12.041], [4.308, 3.884, 6.348], [1.314, 0.423, 11.562], [5.79, 3.606, 10.079], [9.495, 9.501, 8.765], [7.973, 9.884, 5.224], [5.726, 4.216, 5.625], [7.394, 2.097, 5.492], [3.8, 10.243, 7.453], [9.992, 1.867, 12.71], [7.485, 3.846, 7.541], [7.324, 5.656, 9.419], [7.238, 3.66, 5.928], [0.405, 1.994, 6.708], [0.71, 2.772, 10.579], [6.632, 5.433, 12.037], [1.698, 5.361, 7.695], [0.748, 5.39, 14.758], [2.68, 9.256, 8.076], [3.236, 3.868, 10.31], [1.932, 9.484, 11.19], [8.767, 1.926, 10.361], [7.784, 0.582, 7.554], [1.443, 4.853, 6.164], [3.001, 4.612, 5.654], [4.783, 2.258, 13.08], [8.394, 4.509, 5.15], [8.338, 4.94, 8.399], [3.43, 1.327, 7.349], [1.965, 6.646, 8.634], [0.536, 7.417, 8.691], [7.621, 9.161, 11.125], [4.382, 4.26, 7.952], [9.477, 4.306, 9.404], [0.031, 8.687, 7.821], [7.431, 8.528, 7.397], [2.312, 9.594, 9.61], [10.278, 6.46, 15.598], [6.44, 8.822, 12.166], [0.649, 3.451, 6.072], [0.347, 5.81, 5.361], [7.042, 9.909, 9.772], [4.195, 2.248, 6.261], [9.213, 5.822, 5.676], [9.158, 5.789, 7.303], [6.252, 1.941, 13.796], [9.852, 1.128, 5.828], [3.372, 5.423, 12.446], [0.976, 1.929, 11.963], [8.248, 0.815, 6.001], [3.086, 7.684, 8.015], [8.273, 8.459, 5.981], [10.147, 2.132, 8.104], [3.415, 5.369, 10.875], [4.369, 3.339, 9.298], [3.798, 1.894, 8.821], [8.655, 1.36, 11.884], [0.95, 8.283, 11.627], [4.793, 5.99, 10.252], [8.557, 1.176, 21.426], [4.634, 10.013, 22.126], [1.445, 8.882, 14.82], [3.36, 2.87, 23.324], [4.833, 6.334, 21.814], [4.235, 6.971, 19.231], [7.876, 6.72, 18.286], [1.307, 0.997, 18.862], [8.874, 2.11, 18.017], [7.305, 9.49, 18.099], [4.419, 9.411, 15.662], [2.253, 7.896, 23.07], [1.391, 6.575, 18.146], [0.465, 4.546, 21.631], [4.727, 2.8, 21.784], [7.187, 1.134, 22.962], [-0.204, 6.543, 21.614], [4.787, 7.261, 13.79], [5.535, 0.844, 17.452], [6.247, 7.926, 19.023], [2.013, 4.549, 22.933], [2.814, 9.851, 23.519], [8.366, 3.874, 20.989], [6.55, 7.014, 20.784], [9.895, 2.744, 21.891], [4.441, 0.616, 19.098], [5.433, 8.282, 22.616], [6.282, 6.121, 23.311], [3.22, 4.454, 21.288], [5.748, 4.519, 21.407], [0.616, 0.4, 17.039], [8.147, 9.655, 22.924], [0.559, 8.491, 22.161], [9.889, 6.507, 17.605], [8.74, 4.735, 16.956], [1.63, 4.699, 19.579], [8.372, 3.846, 18.872], [7.408, 7.755, 22.485], [6.174, 0.486, 14.449], [8.556, 2.803, 23.443], [2.969, 1.185, 17.662], [0.882, 2.879, 23.496], [0.984, 6.305, 23.375], [0.537, 0.888, 21.955], [5.215, 9.463, 20.006], [6.301, 9.779, 16.25], [1.49, 6.557, 20.524], [10.024, 5.131, 19.197], [9.645, 9.984, 21.362], [3.287, 7.924, 21.412], [2.473, 10.063, 19.639], [6.792, 5.716, 16.789], [5.571, 0.19, 23.702], [6.964, 7.158, 13.45], [4.559, 2.48, 19.592], [10.162, 10.355, 19.465], [8.919, 8.062, 20.944], [2.542, 8.012, 19.459], [9.099, 10.362, 17.691], [8.91, 7.402, 13.188], [7.319, 4.447, 22.809], [0.877, 2.747, 19.75], [5.85, 1.072, 21.397], [6.544, 4.128, 18.128], [2.908, 4.442, 18.114], [6.081, 2.886, 23.292], [8.712, 6.18, 22.821], [3.237, 1.074, 21.448], [3.438, 6.162, 23.333], [2.473, 10.048, 16.112], [2.113, 1.27, 23.094], [2.295, 5.882, 15.122], [8.967, 2.734, 15.643], [2.126, 2.59, 12.857], [3.587, 3.184, 15.099], [2.768, 8.643, 17.487], [2.415, 7.326, 13.333], [6.976, 5.697, 14.793], [9.696, 8.487, 17.161], [9.99, 6.555, 11.312], [3.047, 0.647, 14.363], [4.934, 5.073, 16.29], [7.25, 8.486, 14.965], [4.767, 9.545, 13.482], [6.635, 3.066, 14.865], [3.398, 6.476, 16.986], [4.513, 3.131, 17.346], [4.9, 4.847, 14.107], [0.674, 5.853, 13.191], [9.654, 8.611, 14.893], [8.526, 0.239, 15.831], [5.698, 7.505, 17.113]]}, "notes_on_the_results": {"known_limit": "Where our DFT code holds a lanthanide's 4f shell in the core, it uses pslibrary's PAW files with an added f projector. That projector was set by agreement with VASP, so a repeat in VASP isn't wholly independent. "}, "run_times": ["melt and quench of 2 cells with the learned potential PET-MAD, 64 runs (164 atoms): 2,642 to 5,636 s each on 4 vCPUs (AMD EPYC, Intel Xeon).", "r²SCAN relaxation in our DFT code, 128 runs (164 atoms): 145 to 1,518 s each on 16 vCPUs (AMD EPYC, Intel Xeon).", "HSE06 single point in our DFT code, 4 runs (164 atoms): 459 to 726 s each on 16 vCPUs (AMD EPYC)."]}